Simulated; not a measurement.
{"formula": "AgCuCdGeSe4", "space_group": "I-4", "property": "point defect", "of": {"defect": "F on Se's site"}, "method": {"name": "DD-RSH-CAM supercell at one k-point, with the atoms held where r²SCAN+rVV10 left them after a search in PBEsol, and corrected for its size", "program": "VASP 6.6.1, with our DFT code for the band gap and the permittivities, and pydefect 0.10.1 for the correction", "known_error": "Seventeen donors' levels were 0.19 eV from measured ones on average, but the six deeper than 0.1 eV were 0.4 off and the worst 1.7."}, "notes": ["Those differ slightly, which adds to the error of any difference between the runs, and can by itself fail a check.", "Charges from +1 to −1 were calculated, in a supercell of 48 atoms whose images lie 10.9 Å apart. There, at one mean-value k-point, away from Γ, VASP relaxed eleven defect structures with PBEsol, and then, with r²SCAN+rVV10, the best at each charge that the defect held. A relaxation stops, often at its first step in the second functional, once it is predicted to gain under 4 meV more in the first or 8 meV in the second, and that gain is counted. One that runs out of steps may have up to 50 meV left. The size correction (after Kumagai and Oba) uses a static permittivity of 11.8 to 12.9 by axis, from our DFT code's perturbation theory with r²SCAN. That functional gives this crystal a direct gap of only 0.16 eV, so the permittivity is a rough one, from a coarse k-mesh that avoids the points of high symmetry.", "A shallow level's depth isn't the hybrid's own, since the model takes its mass and permittivity from the study in r²SCAN.", "The remaining notes are on the crystal's structure and ground state.", "r²SCAN+rVV10 puts Cu's and Ag's filled d levels too high, so such a compound's gap is typically 0.6 to 1.1 eV too narrow, and can close."], "caution": "Some of these results are doubtful; see the notes after them.", "structure": {"cell": {"a": 5.863, "c": 11.303}, "sites": [["Ag", "2a", 0, 0, 0], ["Cu", "2b", 0, 0, 0.5], ["Cd", "2c", 0, 0.5, 0.25], ["Ge", "2d", 0, 0.5, 0.75], ["Se", "8g", 0.2134, 0.2544, 0.6222]], "relaxed_in": "r²SCAN+rVV10", "starting_structure": "a calculated one from the Open Quantum Materials Database"}, "values": {"host_band_gap_eV": 1.12, "stable_charges": [1, 0], "transition_levels": [{"charges": "+1/0", "above_valence_band_eV": 1.12, "below_conduction_band_eV": 0.0, "kind": "shallow donor"}]}, "ground_state": {"method": "r²SCAN+rVV10", "program": "our DFT code", "energy_above_hull_meV_per_atom": 13, "magnetic_order": "none"}, "notes_on_the_results": {"notes": ["VASP then ran DD-RSH-CAM on three of the defect's structures and on the perfect cell, with the atoms held. Those are the states that were stable in r²SCAN or might become so, and the hybrid hasn't tested any other charge. The valence-band top is the perfect cell's highest level, moved by r²SCAN's step from its k-point to the true top, and the gap of 1.1 eV is DD-RSH-CAM's by our DFT code. DD-RSH-CAM's share of exact exchange falls from 100% at short range to 9% at long range, which is the inverse of the crystal's electronic permittivity, and is half way between at 0.4 Å. In our tests DD-RSH-CAM gives Cu₂O its measured gap, but makes those of CuCl, CuBr and CuI 0.5 to 0.8 eV too wide.", "As the Fermi level rises through the gap, the defect's charge goes from +1 to 0. (+1/0) is shallow: no deeper state of its electron was found, and a hydrogen-like model with a calculated band mass of 0.081 free-electron masses binds it by under 0.01 eV. No negative state was found to be stable in the gap (though −1 misses by only 0.01 eV).", "Counting from the valence-band top, the study from r²SCAN+rVV10's energies, in HSE06's gap of 0.8 eV, has (+1/−1) at 0.67 eV. That puts (+1/−1) 0.15 eV below HSE06's conduction-band bottom.", "At a charge of +1, it has 1 Ge at 1.80 Å, where Se had 1 Cu at 2.39 Å, 1 Ge at 2.39 Å, 1 Ag at 2.61 Å and 1 Cd at 2.67 Å (of which 1 Ag is now 3.29 Å away, 1 Cu is now 3.32 Å away and 1 Cd is now 3.14 Å away), and lies 0.7 Å off the site.", "At a charge of +1, DD-RSH-CAM leaves a force of 0.8 eV/Å, net of any in the perfect cell, on an atom, so that state might gain up to some tenths of an eV by relaxing.", "With so narrow a gap in r²SCAN the bands are far from parabolic, so the band mass is rough, and so is a shallow level's depth. Only the nearest neighbours are listed, so longer bonds may be left out."]}, "run_times": {"this_property": ["Our DFT code, r²SCAN DFPT permittivity and Born charges with their ground state (8 atoms, 200 k-points, 8×8×8 k-mesh for the density and further k-points of its own for the field's response): 3.0 min on 16 vCPUs (AMD EPYC).", "Our DFT code, RPA@r²SCAN dielectric matrix at one q-point with its ground state (8 atoms, 4 k-points, 810 empty bands, 150 eV screening cutoff): 19 s on 16 vCPUs (AMD EPYC).", "Our DFT code, DD-RSH-CAM single point (8 atoms, 75 k-points): 71 s on 16 vCPUs (AMD EPYC).", "Our DFT code, DD-RSH-CAM's screened stand-in single point with band energies (8 atoms, 75 k-points, bands at 1 k-point): 78 s on 16 vCPUs (AMD EPYC).", "Our DFT code, r²SCAN single point, 2 runs (8 atoms): 11 s (4×4×4 k-mesh) and 22 s (200 k-points) on 4 vCPUs (AMD EPYC).", "Our DFT code, r²SCAN single point with band energies, 3 runs (8 atoms): from 16 s (128 k-points, bands at 3 k-points) to 35 s (128 k-points, bands at 97 k-points) on 4 vCPUs (AMD EPYC), summing to 67 s.", "Our DFT code, HSE06 single point with band energies, 2 runs (8 atoms, 75 k-points): 71 s (bands at 3 k-points) and 2.5 min (bands at 1 k-point) on 16 vCPUs.", "Our DFT code, HSE06 single point (8 atoms, 75 k-points): 42 s on 16 vCPUs (AMD EPYC).", "Our DFT code, r²SCAN DFPT permittivity and Born charges with their ground state (8 atoms, 4×4×4 k-mesh): 3.6 min on 16 vCPUs (AMD EPYC).", "Our DFT code, r²SCAN DFPT Γ-point phonons with their ground state (8 atoms, 4×4×4 k-mesh): 11 min on 16 vCPUs (AMD EPYC).", "pydefect, finite-size charge corrections, 13 runs: 2 to 3 s each on 4 vCPUs (AMD EPYC), summing to 30 s.", "Its runs, timed or not, include those on the perfect crystal, and the semilocal search for the defect's structures."]}}